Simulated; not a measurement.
{"series": "Core levels after a step on several surfaces: Mn(EtCp)₂ binds at X–H and loses EtCp as EtCpH", "what_changes": "the surface", "about": "These values are gathered from the members' own records, and the series may have further members that aren't given here. A pair of members is compared in the methods that have both. The methods disagree on it if two put it in opposite orders, each by more than any stated margin, and it's otherwise too close to tell if one is within that margin. Signs are counted likewise. A percentage is null where the mean size is within the margin. Agreement between methods doesn't show that they're right.", "quantities": [{"quantity": "Mn 2p3/2 binding energy from the clean face's vacuum level, in eV", "methods_and_checks": ["Plane-wave PAW DFT in VASP 6.6.1, as the difference of total energies with and without a core hole, corrected on a surface for the hole's periodic images. Each functional takes the same structure, which r²SCAN+rVV10 in our DFT code relaxed, mostly from a learned potential's proposal. Each element's binding energies are tied to one measured line, so the functionals' agreement on their size shows little, and it's their changes between members that test them. The runs have a frozen core, and on our test molecules r²SCAN's 2p shifts of Al, Si, P and S were on average 6 to 7% larger than all-electron PySCF's, by up to 0.6 eV, and some metals' were off by as large a share or more. A small shift whose initial- and final-state parts nearly cancel can be off by a larger one. A member with unlike atoms of an element gives the sort that its note names. Unless the quantity names an element, that atom can be of another element from one member to the next, as the one that binds comes first. Outside metals each face has its own zero, its vacuum level, so a change of binding energy between faces includes that of their potentials, and spectra wouldn't show it as it stands. Members can differ in their site and coverage, and their own records have the known errors."], "members": [{"member": "Si(100)-(2×1), with one H on each dimer atom", "note": "2p3/2 of Mn in C7H9Mn, bonded to 5 C, and to Si of the surface; its own record has a doubt; its sort is unchecked against measurements. Its energy was slow to settle, probably as electrons drifted into a level that the hole pulls down, so every functional's value may include some or all of that transfer.", "PBEsol": 645.23}, {"member": "α-cristobalite SiO₂(101) with 4.9 single silanols per nm²", "note": "2p3/2 of Mn in C7H9Mn, bonded to 5 C, and to 2 O of the surface; its own record has a doubt; its sort is unchecked against measurements. Its energy was slow to settle, probably as electrons drifted into a level that the hole pulls down, so every functional's value may include some or all of that transfer.", "HSE06": 646.36, "PBEsol": 646.04}]}, {"quantity": "C 1s binding energy from the clean face's vacuum level, in eV", "methods_and_checks": ["Plane-wave PAW DFT in VASP 6.6.1, as the difference of total energies with and without a core hole, corrected on a surface for the hole's periodic images. Each functional takes the same structure, which r²SCAN+rVV10 in our DFT code relaxed, mostly from a learned potential's proposal. Each element's binding energies are tied to one measured line, so the functionals' agreement on their size shows little, and it's their changes between members that test them. The runs have a frozen core, and on our test molecules r²SCAN's 2p shifts of Al, Si, P and S were on average 6 to 7% larger than all-electron PySCF's, by up to 0.6 eV, and some metals' were off by as large a share or more. A small shift whose initial- and final-state parts nearly cancel can be off by a larger one. A member with unlike atoms of an element gives the sort that its note names. Unless the quantity names an element, that atom can be of another element from one member to the next, as the one that binds comes first. Outside metals each face has its own zero, its vacuum level, so a change of binding energy between faces includes that of their potentials, and spectra wouldn't show it as it stands. Members can differ in their site and coverage, and their own records have the known errors."], "members": [{"member": "Si(100)-(2×1), with one H on each dimer atom", "note": "1s of C in C7H9Mn, bonded to H, 2 C and Mn; its own record has a doubt; its sort is unchecked against measurements", "r²SCAN": 289.45, "HSE06": 289.49, "PBEsol": 289.51}, {"member": "α-cristobalite SiO₂(101) with 4.9 single silanols per nm²", "note": "1s of C in C7H9Mn, bonded to H, 2 C and Mn; its own record has a doubt; its sort is unchecked against measurements", "r²SCAN": 289.38, "HSE06": 289.43, "PBEsol": 289.53}], "agreement": {"margin": 0.1, "all methods": {"on_each_member's_sign": {"agree": 2, "disagree": 0}, "on_each_pair's_order": {"agree": 0, "disagree": 0, "too_close_to_tell": 1}}, "HSE06 against r²SCAN": {"on_each_member's_sign": {"agree": 2, "disagree": 0}, "on_each_pair's_order": {"agree": 0, "disagree": 0, "too_close_to_tell": 1}, "mean_difference": 0.045, "mean_absolute_difference_as_percent_of_the_mean_size": 0.0, "mean_absolute_difference_in_changes_between_members_as_percent_of_their_mean_size": null}, "PBEsol against r²SCAN": {"on_each_member's_sign": {"agree": 2, "disagree": 0}, "on_each_pair's_order": {"agree": 0, "disagree": 0, "too_close_to_tell": 1}, "mean_difference": 0.105, "mean_absolute_difference_as_percent_of_the_mean_size": 0.0, "mean_absolute_difference_in_changes_between_members_as_percent_of_their_mean_size": null}}}, {"quantity": "shift from the substrate's own line, of a surface atom that the species has changed, in eV", "methods_and_checks": ["Plane-wave PAW DFT in VASP 6.6.1, as the difference of total energies with and without a core hole, corrected on a surface for the hole's periodic images. Each functional takes the same structure, which r²SCAN+rVV10 in our DFT code relaxed, mostly from a learned potential's proposal. Each element's binding energies are tied to one measured line, so the functionals' agreement on their size shows little, and it's their changes between members that test them. The runs have a frozen core, and on our test molecules r²SCAN's 2p shifts of Al, Si, P and S were on average 6 to 7% larger than all-electron PySCF's, by up to 0.6 eV, and some metals' were off by as large a share or more. A small shift whose initial- and final-state parts nearly cancel can be off by a larger one. A member with unlike atoms of an element gives the sort that its note names. Unless the quantity names an element, that atom can be of another element from one member to the next, as the one that binds comes first. Outside metals each face has its own zero, its vacuum level, so a change of binding energy between faces includes that of their potentials, and spectra wouldn't show it as it stands. Members can differ in their site and coverage, and their own records have the known errors."], "members": [{"member": "Si(100)-(2×1), with one H on each dimer atom", "note": "2p3/2 of surface Si bonded to 3 Si, and to Mn of the species; its own record has a doubt; its sort is unchecked against measurements", "r²SCAN": -0.29, "HSE06": -0.28, "PBEsol": -0.27}, {"member": "α-cristobalite SiO₂(101) with 4.9 single silanols per nm²", "note": "1s of surface O bonded to Si, and to Mn of the species; its own record has a doubt; its sort is unchecked against measurements", "r²SCAN": -1.79, "HSE06": -1.81, "PBEsol": -1.66}], "agreement": {"margin": 0.1, "all methods": {"on_each_member's_sign": {"agree": 2, "disagree": 0}, "on_each_pair's_order": {"agree": 1, "disagree": 0}}, "HSE06 against r²SCAN": {"on_each_member's_sign": {"agree": 2, "disagree": 0}, "on_each_pair's_order": {"agree": 1, "disagree": 0}, "mean_difference": -0.005, "mean_absolute_difference_as_percent_of_the_mean_size": 1.4, "mean_absolute_difference_in_changes_between_members_as_percent_of_their_mean_size": 2.0}, "PBEsol against r²SCAN": {"on_each_member's_sign": {"agree": 2, "disagree": 0}, "on_each_pair's_order": {"agree": 1, "disagree": 0}, "mean_difference": 0.075, "mean_absolute_difference_as_percent_of_the_mean_size": 7.2, "mean_absolute_difference_in_changes_between_members_as_percent_of_their_mean_size": 7.3}}}]}